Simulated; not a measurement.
{"formula": "CoV3Sb2(PO4)6", "space_group": "P1", "property": "electric field gradients and quadrupole couplings", "method": {"name": "r²SCAN+U (U = 2.3 eV on Co and 1 eV on V)", "program": "dft", "known_error": "In our tests on 74 crystals, none a known magnet or with a U, 83 quadrupole couplings lay typically 10% from the measured ones, but small ones can be far off, and in four salts with nearly degenerate d orbitals Fe's Mössbauer splittings were mostly 1.6 to 3 times too large."}, "notes": ["The gradients are for atoms at rest. Vzz is the tensor's principal value of largest size. A coupling is the size of eQVzz/h, for the isotope's tabulated quadrupole moment Q (Stone, IAEA, INDC(NDS)-0833, 2021). A site's number counts its element's sites in the structure's order.", "Spin–orbit coupling is left out, which can move the gradients at and beside Sb. In our tests it moved some heavy elements' by next to nothing, and Bi's in Bi₂Se₃ by over half.", "The gradients are those of the magnetic state, whose order, uneven filling of the orbitals or slight distortion can give a site a gradient or an asymmetry that the structure's symmetry forbids. Where it makes a site's atoms differ, the largest is given. An NQR line leaves out the hyperfine field of that order, which would split it.", "The remaining notes are on the crystal's structure and ground state.", "In our tests on oxides, the gap in r²SCAN with a U missed measured ones by 0.5 eV on average, and was about as often too wide as too narrow.", "r²SCAN+U can choose the wrong magnetic order, or give one to a crystal that really has none.", "With a U, an order of the d orbitals can distort a crystal far more than it really does."], "caution": "Some of these results are doubtful; see the notes after them.", "values": {"sites": {"Co": {"Vzz_1e21_V_per_m2": 8.31, "asymmetry": 0.04, "isotope": "59Co", "quadrupole_coupling_size_MHz": 84.4, "highest_NQR_line_MHz": 18.1}, "V1": {"Vzz_1e21_V_per_m2": -8.62, "asymmetry": 0.08, "isotope": "51V", "quadrupole_coupling_size_MHz": 10.8, "highest_NQR_line_MHz": 2.32}, "V2": {"Vzz_1e21_V_per_m2": -7.98, "asymmetry": 0.52, "isotope": "51V", "quadrupole_coupling_size_MHz": 10.0, "highest_NQR_line_MHz": 2.09}, "V3": {"Vzz_1e21_V_per_m2": -7.3, "asymmetry": 0.71, "isotope": "51V", "quadrupole_coupling_size_MHz": 9.18, "highest_NQR_line_MHz": 1.86}, "Sb1": {"Vzz_1e21_V_per_m2": -30.1, "asymmetry": 0.02, "Vzz_axis": "at 48° to its shortest bond (to O)", "isotope": "121Sb", "quadrupole_coupling_size_MHz": 395, "highest_NQR_line_MHz": 119}, "Sb2": {"Vzz_1e21_V_per_m2": -34.4, "asymmetry": 0.01, "Vzz_axis": "at 44° to its shortest bond (to O)", "isotope": "121Sb", "quadrupole_coupling_size_MHz": 452, "highest_NQR_line_MHz": 136}, "P1": {"Vzz_1e21_V_per_m2": -3.84, "asymmetry": 0.72}, "P2": {"Vzz_1e21_V_per_m2": 5.49, "asymmetry": 0.26}, "P3": {"Vzz_1e21_V_per_m2": -4.33, "asymmetry": 0.72}, "P4": {"Vzz_1e21_V_per_m2": 5.58, "asymmetry": 0.11}, "P5": {"Vzz_1e21_V_per_m2": -3.89, "asymmetry": 0.72}, "P6": {"Vzz_1e21_V_per_m2": 5.28, "asymmetry": 0.14}, "O1": {"Vzz_1e21_V_per_m2": 9.77, "asymmetry": 0.05, "isotope": "17O", "quadrupole_coupling_size_MHz": 6.05, "highest_NQR_line_MHz": 1.81}, "O2": {"Vzz_1e21_V_per_m2": 9.54, "asymmetry": 0.24, "isotope": "17O", "quadrupole_coupling_size_MHz": 5.9, "highest_NQR_line_MHz": 1.75}, "O3": {"Vzz_1e21_V_per_m2": 10.5, "asymmetry": 0.7, "isotope": "17O", "quadrupole_coupling_size_MHz": 6.5, "highest_NQR_line_MHz": 1.81}, "O4": {"Vzz_1e21_V_per_m2": 9.76, "asymmetry": 0.12, "isotope": "17O", "quadrupole_coupling_size_MHz": 6.04, "highest_NQR_line_MHz": 1.81}, "O5": {"Vzz_1e21_V_per_m2": 9.0, "asymmetry": 0.28, "isotope": "17O", "quadrupole_coupling_size_MHz": 5.57, "highest_NQR_line_MHz": 1.65}, "O6": {"Vzz_1e21_V_per_m2": 8.59, "asymmetry": 0.55, "isotope": "17O", "quadrupole_coupling_size_MHz": 5.32, "highest_NQR_line_MHz": 1.51}, "O7": {"Vzz_1e21_V_per_m2": 10.7, "asymmetry": 0.69, "isotope": "17O", "quadrupole_coupling_size_MHz": 6.62, "highest_NQR_line_MHz": 1.84}, "O8": {"Vzz_1e21_V_per_m2": 9.49, "asymmetry": 0.25, "isotope": "17O", "quadrupole_coupling_size_MHz": 5.87, "highest_NQR_line_MHz": 1.74}, "O9": {"Vzz_1e21_V_per_m2": 9.58, "asymmetry": 0.11, "isotope": "17O", "quadrupole_coupling_size_MHz": 5.93, "highest_NQR_line_MHz": 1.78}, "O10": {"Vzz_1e21_V_per_m2": -9.77, "asymmetry": 0.89, "isotope": "17O", "quadrupole_coupling_size_MHz": 6.05, "highest_NQR_line_MHz": 1.63}, "O11": {"Vzz_1e21_V_per_m2": 9.19, "asymmetry": 0.17, "isotope": "17O", "quadrupole_coupling_size_MHz": 5.69, "highest_NQR_line_MHz": 1.7}, "O12": {"Vzz_1e21_V_per_m2": 9.2, "asymmetry": 0.2, "isotope": "17O", "quadrupole_coupling_size_MHz": 5.7, "highest_NQR_line_MHz": 1.7}, "O13": {"Vzz_1e21_V_per_m2": 9.73, "asymmetry": 0.07, "isotope": "17O", "quadrupole_coupling_size_MHz": 6.02, "highest_NQR_line_MHz": 1.81}, "O14": {"Vzz_1e21_V_per_m2": -9.83, "asymmetry": 0.87, "isotope": "17O", "quadrupole_coupling_size_MHz": 6.09, "highest_NQR_line_MHz": 1.64}, "O15": {"Vzz_1e21_V_per_m2": 9.18, "asymmetry": 0.32, "isotope": "17O", "quadrupole_coupling_size_MHz": 5.68, "highest_NQR_line_MHz": 1.67}, "O16": {"Vzz_1e21_V_per_m2": 9.34, "asymmetry": 0.26, "isotope": "17O", "quadrupole_coupling_size_MHz": 5.78, "highest_NQR_line_MHz": 1.71}, "O17": {"Vzz_1e21_V_per_m2": 9.94, "asymmetry": 0.26, "isotope": "17O", "quadrupole_coupling_size_MHz": 6.15, "highest_NQR_line_MHz": 1.82}, "O18": {"Vzz_1e21_V_per_m2": -9.98, "asymmetry": 0.88, "isotope": "17O", "quadrupole_coupling_size_MHz": 6.18, "highest_NQR_line_MHz": 1.67}, "O19": {"Vzz_1e21_V_per_m2": 9.12, "asymmetry": 0.28, "isotope": "17O", "quadrupole_coupling_size_MHz": 5.65, "highest_NQR_line_MHz": 1.67}, "O20": {"Vzz_1e21_V_per_m2": 8.37, "asymmetry": 0.61, "isotope": "17O", "quadrupole_coupling_size_MHz": 5.18, "highest_NQR_line_MHz": 1.46}, "O21": {"Vzz_1e21_V_per_m2": 9.75, "asymmetry": 0.2, "isotope": "17O", "quadrupole_coupling_size_MHz": 6.04, "highest_NQR_line_MHz": 1.8}, "O22": {"Vzz_1e21_V_per_m2": 10.7, "asymmetry": 0.7, "isotope": "17O", "quadrupole_coupling_size_MHz": 6.62, "highest_NQR_line_MHz": 1.84}, "O23": {"Vzz_1e21_V_per_m2": 8.67, "asymmetry": 0.51, "isotope": "17O", "quadrupole_coupling_size_MHz": 5.37, "highest_NQR_line_MHz": 1.54}, "O24": {"Vzz_1e21_V_per_m2": 9.13, "asymmetry": 0.38, "isotope": "17O", "quadrupole_coupling_size_MHz": 5.65, "highest_NQR_line_MHz": 1.65}}}, "structure": {"cell": {"a": 8.49, "b": 8.493, "c": 8.953, "alpha": 61.99, "beta": 61.84, "gamma": 60.06}, "sites": [["Co", "1a", 0, 0, 0], ["V", "1a", 0.3096, 0.3046, 0.0791], ["V", "1a", 0.5055, 0.5046, 0.4824], ["V", "1a", 0.8127, 0.8044, 0.5734], ["Sb", "1a", 0.1371, 0.1369, 0.5861], ["Sb", "1a", 0.637, 0.6358, 0.0852], ["P", "1a", 0.1223, 0.409, 0.7665], ["P", "1a", 0.2047, 0.9075, 0.2637], ["P", "1a", 0.4155, 0.7017, 0.7622], ["P", "1a", 0.6266, 0.2044, 0.2575], ["P", "1a", 0.7017, 0.1178, 0.7648], ["P", "1a", 0.9102, 0.622, 0.2609], ["O", "1a", 0.0581, 0.842, 0.4349], ["O", "1a", 0.0974, 0.4548, 0.2369], ["O", "1a", 0.1389, 0.2138, 0.7689], ["O", "1a", 0.1549, 0.3767, 0.9313], ["O", "1a", 0.2021, 0.0919, 0.2525], ["O", "1a", 0.2079, 0.8989, 0.0971], ["O", "1a", 0.2187, 0.8755, 0.7654], ["O", "1a", 0.2836, 0.4592, 0.5928], ["O", "1a", 0.3919, 0.5364, 0.9261], ["O", "1a", 0.4115, 0.7478, 0.2831], ["O", "1a", 0.4557, 0.2042, 0.2417], ["O", "1a", 0.4645, 0.6604, 0.5893], ["O", "1a", 0.5378, 0.142, 0.9322], ["O", "1a", 0.5549, 0.4099, 0.2825], ["O", "1a", 0.565, 0.7656, 0.7379], ["O", "1a", 0.6599, 0.2814, 0.5941], ["O", "1a", 0.6697, 0.053, 0.4241], ["O", "1a", 0.752, 0.5531, 0.2812], ["O", "1a", 0.7636, 0.9282, 0.7423], ["O", "1a", 0.7949, 0.2141, 0.089], ["O", "1a", 0.856, 0.6509, 0.4357], ["O", "1a", 0.8775, 0.1344, 0.768], ["O", "1a", 0.8954, 0.7982, 0.1002], ["O", "1a", 0.9312, 0.559, 0.7503]], "relaxed_in": "r²SCAN+U (U = 2.3 eV on Co and 1 eV on V)", "starting_structure": "a calculated one from the Materials Project"}, "ground_state": {"method": "r²SCAN+U", "program": "dft", "energy_above_hull_meV_per_atom": 62, "magnetic_order": "ferromagnetic", "kind_of_order_is_decided_in_this_method": false}, "notes_on_the_results": {"notes": ["By Löwdin's projections, Sb1's p orbital along the axis of Vzz holds 0.70 electrons, and the two across it 0.44 each on average; Sb2's p orbital along the axis of Vzz holds 0.68 electrons, and the two across it 0.43 each on average. These counts move charge from anions to cations, so they compare only between sites with like neighbours, and to about 0.03 electron. In our tests such counts followed large changes of a gradient, but not always those of about 10%.", "Where the asymmetry is near 1, Vzz's sign and axis say little.", "The remaining notes are on the crystal's structure and ground state.", "The crystal's relaxation began in space group R3 with 36 atoms in the primitive cell, and didn't keep that symmetry.", "The magnetic order is undecided, since the lowest states are too close to rank with confidence.", "The electrons with a U may settle in several states, and this is the lowest that a search found in this cell."]}, "run_times": {"this_property": ["r²SCAN+U single point with electric field gradients (36 atoms, 144 k-points, spin-polarised): 8.3 min on 16 vCPUs (AMD EPYC).", "r²SCAN+U single point (36 atoms, 144 k-points, spin-polarised): 5.0 min on 16 vCPUs (AMD EPYC).", "Together these used 3.6 vCPU-hours."]}}